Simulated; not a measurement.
{"series": "The resistivity of foreign atoms on the Al site 2b of Al5W", "what_changes": "the foreign element", "about": "These values are gathered from the members' own records, and the series may have further members that aren't given here. A pair of members is compared in the methods that have both. The methods disagree on it if two put it in opposite orders, each by more than any stated margin, and it's otherwise too close to tell if one is within that margin. Signs are counted likewise. A percentage is null where the mean size is within the margin. Agreement between methods doesn't show that they're right.", "quantities": [{"quantity": "the added resistivity in the dilute limit, in µΩ·cm per at.%, as a mean over directions", "methods_and_checks": ["The cold residual resistivity of a lone relaxed defect, by plane-wave PAW DFT, with no spin–orbit coupling. This method passed its lab check on elemental metals. The main method differed from the measured residual resistivities of 67 solutes and vacancies, in 12 elemental metals, by 30% on average, where our limit for passing is 35%. The 6 vacancies were off by a factor of 1.6 on average (5 too high), and the 12 solutes in cobalt by a factor of 1.6 on average (11 too low). The worst was a magnetic solute, too low by a factor of 4.9 in r²SCAN, but within a quarter in three other functionals. The main method differed from 6 less certain values, among them Ru's only two, by a factor of 2.3 on average. We found no measurement for Rh, Ir or a compound."], "members": [{"member": "C bound to a vacancy on the Al site 2b", "note": "Defects add very much in this crystal, as they do in semimetals. The value is only the slope at vanishing concentration, with the pure, cold crystal's Fermi level. A whole at.% would shift and blur the bands, and may add far less, as it may at room temperature.", "r²SCAN": 35.9, "PBEsol": 35.5, "RPBE": 36.1, "LAK": 36.9}, {"member": "N in a hole 2.4 Å from a vacancy on the Al site 2b", "note": "Defects add very much in this crystal, as they do in semimetals. The value is only the slope at vanishing concentration, with the pure, cold crystal's Fermi level. A whole at.% would shift and blur the bands, and may add far less, as it may at room temperature. In r²SCAN it lies 0.3 eV above two separate defects, N between the sites and a vacancy on the Al site 2b, so it's probably only metastable against parting into those.", "r²SCAN": 39.3, "PBEsol": 41.6, "RPBE": 42.0, "LAK": 37.8}, {"member": "O in a hole 2.4 Å from a vacancy on the Al site 2b", "note": "Defects add very much in this crystal, as they do in semimetals. The value is only the slope at vanishing concentration, with the pure, cold crystal's Fermi level. A whole at.% would shift and blur the bands, and may add far less, as it may at room temperature.", "r²SCAN": 27.8, "PBEsol": 28.8, "RPBE": 29.5, "LAK": 27.9}, {"member": "Cl", "note": "Defects add very much in this crystal, as they do in semimetals. The value is only the slope at vanishing concentration, with the pure, cold crystal's Fermi level. A whole at.% would shift and blur the bands, and may add far less, as it may at room temperature.", "r²SCAN": 15.6, "PBEsol": 15.4, "RPBE": 15.5, "LAK": 15.6}], "agreement": {"margin": 0.1, "all methods": {"on_each_member's_sign": {"agree": 4, "disagree": 0}, "on_each_pair's_order": {"agree": 6, "disagree": 0}}, "PBEsol against r²SCAN": {"on_each_member's_sign": {"agree": 4, "disagree": 0}, "on_each_pair's_order": {"agree": 6, "disagree": 0}, "mean_difference": 0.675, "mean_absolute_difference_as_percent_of_the_mean_size": 3.3, "mean_absolute_difference_in_changes_between_members_as_percent_of_their_mean_size": 11.7}, "RPBE against r²SCAN": {"on_each_member's_sign": {"agree": 4, "disagree": 0}, "on_each_pair's_order": {"agree": 6, "disagree": 0}, "mean_difference": 1.13, "mean_absolute_difference_as_percent_of_the_mean_size": 4.0, "mean_absolute_difference_in_changes_between_members_as_percent_of_their_mean_size": 12.5}, "LAK against r²SCAN": {"on_each_member's_sign": {"agree": 4, "disagree": 0}, "on_each_pair's_order": {"agree": 6, "disagree": 0}, "mean_difference": -0.1, "mean_absolute_difference_as_percent_of_the_mean_size": 2.2, "mean_absolute_difference_in_changes_between_members_as_percent_of_their_mean_size": 9.6}}}]}